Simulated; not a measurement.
{"property": "core-level binding energies and their shifts (XPS)", "surface": "amorphous Al₂O₃ with 7.2 OH per nm²", "species": "Pt(MeCp)Me3 (trimethyl(methylcyclopentadienyl)platinum), adsorbed whole. No atom of it is within bonding distance of the surface, and it has no ordinary hydrogen bond.", "structure_from": "r²SCAN+rVV10 in our DFT code relaxed it, after a search with a learned potential. It's the lowest structure found in which the adsorbate stays whole, and its reactions, which may lead lower, weren't searched for. In that functional it lies at -0.95 eV from the clean slab and the free adsorbate.", "series": ["Core levels after adsorption of Pt(MeCp)Me3 on hydroxylated amorphous oxides, changing the oxide"], "slab": "The slab was cut from a glass that the learned potential PET-MAD-S 1.6 quenched from the melt, and that r²SCAN+rVV10 relaxed to zero stress. Its lower part is held, and carries three split water molecules. That potential placed the water, and annealed the slab, and r²SCAN+rVV10 then chose among several forms. Here its cell has 36 Al, 61 O, 30 H, Pt and 9 C in all, on 1.11 nm², which makes 0.90 of the added species per nm². This is one patch of 1.1 nm² of one glass, whose sites differ from each other and from other patches'. The clean face is metastable, as a rearranged form of a slab of 111 atoms lies about 1.0 eV lower in r²SCAN+rVV10.", "definition": "A binding energy is the energy that takes one electron out of that atom's core shell, with the other electrons relaxed and the nuclei held, as in the main line of an X-ray photoelectron spectrum (XPS). It counts from the clean face's vacuum level, with the substrate's own lines held where they are on the clean face, as spectra are aligned in practice. A measured spectrum counts from the sample's Fermi level, and so lies several eV lower, so it's the distances between the lines here, the substrate's included, that compare with one. A shift is this line less the other, so that a positive one is a higher binding energy. Its initial-state part is the change in the depth of the shell's Kohn–Sham level without a hole, and its final-state part is the rest, which is negative where the hole is better screened. Satellites, multiplets and vibrations are left out.", "method": "Plane-wave PAW DFT in VASP 6.6.1, in r²SCAN, HSE06 and PBEsol, all on that one structure, with a cutoff of 450 eV, real-space projectors, Gaussian smearing of 0.05 eV, the Γ point, and the Coulomb kernel cut off across the vacuum. The PAW files are Al_GW, O, H, Pt and C. Each energy is the difference of two self-consistent total energies, with and without the hole (ΔSCF). The hole is spherical and has no spin, and the rest of the core is frozen. The runs have no spin. The electron leaves the slab. Our own classical correction turns the thin slab, with a hole in every cell, into a thick solid with one hole. It treats the hole as a charge in a layered dielectric (after Komsa and Pasquarello, Phys. Rev. Lett. 110, 095505, 2013), whose permittivity is the slab's own answer to a field in r²SCAN. With a hole the bands' fillings are held, with few or no empty bands, so VASP's warnings of too few bands and of their order are expected. The energy is minimised until a step gains under 3 meV, or for at most 16 steps (twice, if those still gain over 30), in PBEsol from the ground state's orbitals, and then in each other functional from the last one's. That aims at the state which grows out of the ground state, though where the hole pulls an empty level down, electrons can drift into it. Charges are Bader's, from critic2, and count the hole's own. They're only a rough guide to a shift, since a hole makes its atom's basin swell, and the border between two atoms of one element moves easily. So a species' gain of Bader electrons overstates what the hole draws from the slab, most of all where its atom is bonded to the surface. A bond here is a distance within about 0.4 Å of the sum of two covalent radii.", "scale": "The calculation gives only differences, so each functional is made to match one measured line of each element, which no shift depends on: Pt 4f7/2 at 71.07 eV from the Fermi level in platinum (as given by NIST Technical Note 1289), with HSE06 made to match r²SCAN on Pt(MeCp)Me3 gas instead; C 1s at 290.84 eV in CH4 gas (as given by Wang and Chong, 2025); Al 2p3/2 at 72.7 eV from the Fermi level in aluminium (as given by Preobrajenski et al., 2021), with HSE06 made to match r²SCAN on AlCl3 gas instead; O 1s at 539.9 eV in H2O gas (as given by Ozaki et al., 2016). ", "known_errors": "Our lab check was on OH, water and small molecules on oxides, half of them on TiO₂. r²SCAN missed 14 measured shifts between two lines of one element in one sample by 0.30 eV on average, or 11% of their mean size (HSE06 by 0.31 eV and PBEsol by 0.29 eV), and by 1.1 at most, and had the right sign in 14 of the 14 of 0.2 eV or more. It missed 4 distances between lines of unlike elements by 0.34 eV on average, or 0.16% (HSE06 by 0.26 eV and PBEsol by 0.53 eV), and by 0.5 at most. That met our own marks. It had no case like this one, with such a species on this sort of substrate, so these values' errors may be larger. A transition metal's own line in a compound is less sure: r²SCAN missed 6 measured shifts of Ti, Cr, Fe and Co between gases by 0.45 eV on average, or 18% (HSE06 by 0.30 eV). The scale of Pt and Al is set in a metallic crystal, and carries over to other materials less well. On such scales r²SCAN's binding energies of gases were off from measurements by -0.1 to +0.1 eV for Sn, -1.2 to -0.3 eV for Ti, -1.1 to -0.3 eV for Cr, +0.3 to +0.4 eV for Fe and +0.2 to +0.9 eV for Co (at most 0.3%), and no other element was tested. A distance between such a line and another element's has that error too, and shifts between like compounds should be surer. On the molecules by which we chose the PAW files, r²SCAN's shifts differed on average from those of all-electron PySCF, whose whole core relaxes, by 0.03 eV for Pt (2%; 3 molecules; 0.05 eV in the final-state part alone), 0.05 eV for C (1%; 10 molecules; 0.03 eV in the final-state part alone), 0.15 eV for Al (6%; 6 molecules; 0.09 eV in the final-state part alone) and 0.03 eV for O (2%; 8 molecules; 0.05 eV in the final-state part alone). In tests on a few insulators and semiconductors, a line moved by 0.03 eV on average and 0.16 at most with the holes twice as far apart, at the same coverage (21 holes, in PBEsol); by 0.03 eV on average and 0.10 at most with a thicker slab (9 holes, in PBEsol); by 0.01 eV on average and 0.08 at most with a finer k-mesh (15 holes, in PBEsol); by 0.03 eV on average and 0.13 at most with a cutoff of 600 eV and exact projectors (9 holes, in r²SCAN). Between our thin slabs of one compound, the distance of the substrate's own lines from each other varies by up to about 0.4 eV (0.7 in SrTiO₃). No shift of a surface species from a free molecule was checked against measurements, and such a one also has the error of the face's vacuum level. The lines are for this coverage, and include the field of the species in the other cells. In three PBEsol tests outside metals, a quarter of the coverage moved a line by 0.14 to 0.37 eV, or 14 to 27% of the species' change to the vacuum level. A line also depends on its structure: bonds 0.02 Å shorter moved one molecule's Hf 4f by 0.22 eV.", "substrate": {"about": "Its own lines are of a hole on one atom near the clean slab's middle, which is only 5 Å under its outermost atoms, moved by their initial-state shifts to the mean of that element's atoms there.", "binding_energy_eV": {"Al 2p3/2": {"r²SCAN": 79.2, "HSE06": 79.16, "PBEsol": 78.93}, "O 1s": {"r²SCAN": 536.03, "HSE06": 535.99, "PBEsol": 536.04}}, "standard_deviation_of_those_atoms'_levels_in_r²SCAN_eV": {"Al": 0.38, "O": 0.44}, "electronic_permittivity_in_the_slab's_middle_in_r²SCAN": 2.8, "change_of_the_vacuum_level_from_the_clean_face's_in_r²SCAN_eV": 0.06}, "lines": [{"line": "Pt 4f7/2", "atom": "Pt1", "which_is": "Pt in Pt(MeCp)Me3 (which has no bond to the surface), bonded to 8 C", "atoms_like_it_with_itself": 1, "bond_lengths_ang": {"C": "2.06 to 2.36"}, "height_over_the_clean_face's_outermost_heavy_atom_ang": 1.8, "binding_energy_eV": {"r²SCAN": 78.39, "HSE06": 78.39, "PBEsol": 78.04}, "shifts": [{"from": "free Pt(MeCp)Me3's Pt bonded to 8 C", "eV": {"r²SCAN": -0.6, "HSE06": -0.61, "PBEsol": -0.66}, "initial-state_part_in_r²SCAN_eV": 0.11, "final-state_part_in_r²SCAN_eV": -0.71}], "in_r²SCAN": {"bader_charge_without_and_with_the_hole_e": [0.49, 0.46], "species'_gain_of_bader_electrons_with_the_hole": 0.06, "correction_for_the_hole's_images_already_included_eV": 3.25}}, {"line": "C 1s", "atom": "C2", "which_is": "C in Pt(MeCp)Me3 (which has no bond to the surface), bonded to H, 2 C and Pt", "atoms_like_it_with_itself": 4, "bond_lengths_ang": {"H": [1.08], "C": [1.43, 1.43], "Pt": [2.33]}, "height_over_the_clean_face's_outermost_heavy_atom_ang": 2.2, "binding_energy_eV": {"r²SCAN": 289.33, "HSE06": 289.42, "PBEsol": 289.39}, "shifts": [{"from": "free Pt(MeCp)Me3's C bonded to H, 2 C and Pt (the one at 289.97 eV in r²SCAN, 1.43, 1.43 and 2.33 Å from its heavy neighbours)", "eV": {"r²SCAN": -0.64, "HSE06": -0.65, "PBEsol": -0.7}, "initial-state_part_in_r²SCAN_eV": 0.07, "final-state_part_in_r²SCAN_eV": -0.71}], "in_r²SCAN": {"bader_charge_without_and_with_the_hole_e": [-0.15, -1.23], "species'_gain_of_bader_electrons_with_the_hole": 0.06, "range_of_the_like_atoms'_initial-state_shifts_from_this_one_eV": [-0.08, 0.34], "correction_for_the_hole's_images_already_included_eV": 3.25}}, {"line": "C 1s", "atom": "C3", "which_is": "C in Pt(MeCp)Me3 (which has no bond to the surface), bonded to 3 H and Pt", "atoms_like_it_with_itself": 3, "bond_lengths_ang": {"H": [1.09, 1.09, 1.09], "Pt": [2.06]}, "height_over_the_clean_face's_outermost_heavy_atom_ang": 3.2, "binding_energy_eV": {"r²SCAN": 288.73, "HSE06": 288.75, "PBEsol": 288.77}, "shifts": [{"from": "free Pt(MeCp)Me3's C bonded to 3 H and Pt", "eV": {"r²SCAN": -0.55, "HSE06": -0.54, "PBEsol": -0.61}, "initial-state_part_in_r²SCAN_eV": 0.1, "final-state_part_in_r²SCAN_eV": -0.65}], "in_r²SCAN": {"bader_charge_without_and_with_the_hole_e": [-0.06, -1.04], "species'_gain_of_bader_electrons_with_the_hole": 0.05, "range_of_the_like_atoms'_initial-state_shifts_from_this_one_eV": [-0.07, 0.13], "correction_for_the_hole's_images_already_included_eV": 3.35}}, {"line": "C 1s", "atom": "C4", "which_is": "C in Pt(MeCp)Me3 (which has no bond to the surface), bonded to 3 C and Pt", "atoms_like_it_with_itself": 1, "bond_lengths_ang": {"C": [1.42, 1.43, 1.49], "Pt": [2.36]}, "height_over_the_clean_face's_outermost_heavy_atom_ang": 1.4, "binding_energy_eV": {"r²SCAN": 289.79, "HSE06": 289.89, "PBEsol": 289.87}, "shifts": [{"from": "free Pt(MeCp)Me3's C bonded to 3 C and Pt", "eV": {"r²SCAN": -0.74, "HSE06": -0.75, "PBEsol": -0.81}, "initial-state_part_in_r²SCAN_eV": -0.04, "final-state_part_in_r²SCAN_eV": -0.7}], "in_r²SCAN": {"bader_charge_without_and_with_the_hole_e": [-0.02, -1.19], "species'_gain_of_bader_electrons_with_the_hole": 0.06, "correction_for_the_hole's_images_already_included_eV": 3.22}}, {"line": "C 1s", "atom": "C5", "which_is": "C in Pt(MeCp)Me3 (which has no bond to the surface), bonded to 3 H and C", "atoms_like_it_with_itself": 1, "bond_lengths_ang": {"H": [1.09, 1.09, 1.09], "C": [1.49]}, "height_over_the_clean_face's_outermost_heavy_atom_ang": 1.7, "binding_energy_eV": {"r²SCAN": 289.63, "HSE06": 289.64, "PBEsol": 289.57}, "shifts": [{"from": "free Pt(MeCp)Me3's C bonded to 3 H and C", "eV": {"r²SCAN": -1.18, "HSE06": -1.18, "PBEsol": -1.24}, "initial-state_part_in_r²SCAN_eV": -0.45, "final-state_part_in_r²SCAN_eV": -0.73}], "in_r²SCAN": {"bader_charge_without_and_with_the_hole_e": [-0.06, -1.15], "species'_gain_of_bader_electrons_with_the_hole": 0.06, "correction_for_the_hole's_images_already_included_eV": 3.23}}], "agreement_of_the_functionals": {"shifts_whose_sign_they_agree_on": 5, "shifts_whose_sign_they_disagree_on": 0, "their_mean_span": "0.06 eV, or 8% of the shifts' mean size"}, "structure": {"about": "In Å, with z along the outward normal. The atoms with lines are numbered, and the rest of the species and the slab's nearest atoms follow.", "cell_ang": [[10.363, 0.0, 0.0], [-0.074, 10.699, 0.0], [0.0, 0.0, 26.0]], "atoms": ["Pt1 0.00 0.00 0.00", "C2 1.13 -1.99 0.43", "C3 0.63 1.38 1.39", "C4 0.03 -2.33 -0.42", "C5 -1.09 -3.24 -0.10", "C 0.21 -1.64 -1.64", "C 1.44 -0.89 -1.57", "C 2.01 -1.12 -0.29", "H 1.30 -2.37 1.43", "H -2.01 -2.89 -0.58", "H -1.26 -3.31 0.98", "H -0.87 -4.24 -0.48", "H -0.48 -1.65 -2.47", "H 1.84 -0.25 -2.34", "H 2.92 -0.68 0.09", "C -1.78 0.04 1.04", "H -2.42 -0.76 0.65", "H -2.29 0.99 0.93", "H -1.58 -0.14 2.10", "C -0.69 1.64 -1.04", "H -1.52 1.37 -1.70", "H 0.14 2.02 -1.65", "H -1.03 2.43 -0.36", "H 1.36 2.05 0.93", "H -0.21 1.98 1.77", "H 1.09 0.85 2.22", "H -0.15 4.20 -1.80", "H -2.81 -0.43 -1.51", "O -3.34 -1.17 -1.80", "O 2.91 1.10 -4.16", "H 3.74 -1.84 -2.09", "O -0.14 4.98 -2.36", "O -0.49 0.13 -4.29", "O 1.95 -1.70 -4.60", "O 0.36 2.96 -4.20", "H -1.90 -0.36 -4.43", "H 0.73 6.49 -3.18", "Al 0.37 -1.02 -5.27", "O -2.59 1.89 -4.54", "Al -0.87 1.74 -4.75", "Al 2.89 -0.28 -5.31", "O 4.46 -2.07 -2.69", "H 5.82 -4.66 -1.45", "O -0.83 -2.19 -5.75", "H -2.30 4.72 -2.99", "O 0.73 6.39 -4.15", "O -2.83 -0.70 -4.74"]}, "run_times": ["the ground state of a slab in VASP, in PBEsol and then r²SCAN and then HSE06, with its answer to a field (137 atoms): 821 s on 16 vCPUs (Intel Xeon).", "a core hole of a slab in VASP, in PBEsol and then r²SCAN and then HSE06, 5 runs (137 atoms): 516 to 733 s each on 16 vCPUs (AMD EPYC, Intel Xeon)."]}